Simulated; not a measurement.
{"formula": "PuIn", "space_group": "P4/mmm", "property": "magnetic ground state among collinear orders", "method": {"name": "r²SCAN", "program": "dft", "known_error": "On compounds of Ce, Yb and the actinides in our tests, it told rightly whether a magnet has a net moment or is an antiferromagnet in 29 of 41, and gave moments to 30 of 43 that have no magnetic order."}, "notes": ["The moments are spins alone, and a site's is that within a sphere whose radius is about 0.4 of its atom's shortest bond.", "The values with spin–orbit coupling rest on a further run, with no atom moved and the spins started along c. All the others leave it out.", "A partly filled 5f shell has several states in r²SCAN, and a calculation can end in one that is up to 0.1 eV per atom above the lowest, with another gap and another ranking of the magnetic orders. In our tests, r²SCAN's volumes for metals with moments on plutonium ran from 6% too small to 10% too large.", "The moments on plutonium are the spins alone, without the orbital moment, which opposes the spin and is usually as large or larger. The real moments on plutonium, and their order, may be quite different, and in many such metals they vanish. With five 5f electrons plutonium's real moment is about 1 μB at most, and with six it is zero, so a larger spin here doesn't mean a larger real moment.", "The fillings of the 5f orbitals in these states weren't compared, so some of the difference between them may not be a coupling of the spins.", "DFT can miss strong correlation in the 5f bands of plutonium, so the real states at the Fermi level may be quite different.", "r²SCAN can give a metal moments that are too large, or that the real one lacks, and can choose the wrong order."], "caution": "Some of these results are doubtful; see the notes after them.", "values": {"magnetic_order": "antiferromagnetic", "kind_of_order_is_decided_in_this_method": true, "net_moment_μB_per_formula_unit": 0.0, "site_moments_μB": {"Pu": [5.4, -5.4]}, "with_spin_orbit": {"sizes_of_spin_moments_μB": {"Pu": 5.18}}, "without_it_on_the_same_k_points": {"sizes_of_spin_moments_μB": {"Pu": 5.4}}, "list_of_orders": [{"order": "the ground state's order (spins opposed in none of the Pu–Pu pairs at 3.26 Å and all at 4.92 Å)", "energy_meV_per_magnetic_atom": -28}, {"order": "spins opposed in none of the Pu–Pu pairs at 3.26 Å and half at 4.92 Å", "energy_meV_per_magnetic_atom": -8.5}, {"order": "parallel spins", "energy_meV_per_magnetic_atom": 0}, {"order": "spins opposed in half of the Pu–Pu pairs at 3.26 Å and none at 4.92 Å", "energy_meV_per_magnetic_atom": 50}, {"order": "spins opposed in all of the Pu–Pu pairs at 3.26 Å and all at 4.92 Å", "energy_meV_per_magnetic_atom": 293}]}, "structure": {"cell": {"a": 3.256, "c": 4.898}, "sites": [["Pu", "1a", 0, 0, 0], ["In", "1d", 0.5, 0.5, 0.5]], "relaxed_in": "r²SCAN", "starting_structure": "a calculated one from the Materials Project"}, "ground_state": {"method": "r²SCAN", "program": "dft", "energy_above_hull_meV_per_atom": 5}, "notes_on_the_results": {"notes": ["By their coarse meshes of k-points, the list's energies can be several meV off.", "Spins are parallel out to 4.61 Å, and opposed in all of the Pu–Pu pairs at 4.90 Å and in all at 5.88 Å. The spins form alternating (001) layers, 4.9 Å apart.", "This is the lowest state found from seven collinear starts. The list's distances and energies, per Pu, are from rougher runs with fewer k-points, on the structure relaxed from parallel spins. With the two compared states relaxed and with the full k-points, this state lies 28 meV per Pu below parallel spins. The list leaves out further states, from +97 up."]}}